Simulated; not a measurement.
{"formula": "MgPdSn3", "space_group": "C2/m", "property": "Mössbauer parameters", "of": {"nucleus": "119Sn"}, "method": {"name": "r²SCAN", "program": "dft", "known_error": "In our tests its isomer shifts missed 27 measured ones by 0.12 mm/s on average, and its splittings were typically a quarter off, and too large for tin(II)."}, "notes": ["The parameters are for atoms at rest. Velocities are for the γ ray of 23.87 keV. The splitting has the sign of eQVzz, for the excited level's tabulated quadrupole moment Q of −132 mb (Stone, IAEA, INDC(NDS)-0833, 2021). A site's number counts its element's sites in the structure's order.", "The isomer shift is against CaSnO₃ or SnO₂, from the density at the nucleus by a straight line that is fitted to the measured shifts of 27 sites. How well it ranks similar crystals hasn't been tested.", "Spin–orbit coupling is left out, which can move the gradients at and beside Sn. In our tests it moved some heavy elements' by next to nothing, and Bi's in Bi₂Se₃ by over half.", "Where the asymmetry is near 1, the signs and Vzz's axis say little.", "The remaining notes are on the crystal's structure and ground state.", "r²SCAN puts grey tin, the reference for Sn, about 0.1 eV per atom too far below white tin, the metal (against the real difference in Mehl et al., arXiv:2010.07168). So a metal's formation energy can be about 0.1 eV too high for each Sn atom, as our fit to measured intermetallics also finds, with a wide scatter. That changes its energy above the hull only where elemental Sn is a competing phase."], "values": {"sites": {"Sn1": {"isomer_shift_mm_per_s": 2.57, "quadrupole_splitting_mm_per_s": 0.89, "Vzz_1e21_V_per_m2": -10.7, "asymmetry": 0.0, "Vzz_axis": "towards a neighbouring Mg"}, "Sn2": {"isomer_shift_mm_per_s": 2.33, "quadrupole_splitting_mm_per_s": 0.79, "Vzz_1e21_V_per_m2": -8.44, "asymmetry": 0.92, "Vzz_axis": "towards a neighbouring Pd"}}, "mean_isomer_shift_mm_per_s": 2.41}, "structure": {"cell": {"a": 10.194, "b": 8.678, "c": 6.622, "beta": 126}, "sites": [["Mg", "4i", 0.0556, 0, 0.2606], ["Pd", "4i", 0.2582, 0, 0.1241], ["Sn", "4i", 0.4142, 0, 0.6605], ["Sn", "8j", 0.1969, 0.2009, 0.7349]], "relaxed_in": "r²SCAN", "starting_structure": "a calculated one from the Alexandria database"}, "ground_state": {"method": "r²SCAN", "program": "dft", "energy_above_hull_meV_per_atom": 130, "magnetic_order": "none"}, "notes_on_the_results": {"notes": ["By Löwdin's projections, Sn1's valence shell holds 1.65 s and 2.56 p electrons, of which the p orbital along the axis of Vzz holds 0.98 electrons, and the two across it 0.79 each on average; Sn2's valence shell holds 1.59 s and 2.74 p electrons, of which the p orbital along the axis of Vzz holds 0.97 electrons, and the two across it 0.88 each on average. These counts move charge from anions to cations, so they compare only between sites with like neighbours, and to about 0.03 electron. In our tests an imbalance of under 0.2 electron followed the gradient poorly. In a few test crystals an s electron was worth about +3.6 mm/s of shift, and a p electron −0.4."]}, "run_times": {"this_property": ["r²SCAN single point with electric field gradients, 2 runs (10 atoms): 17 s (810 k-points) and 30 s (1,872 k-points) on 16 vCPUs (AMD EPYC).", "r²SCAN single point (10 atoms, 360 k-points): 17 s on 16 vCPUs (AMD EPYC).", "Together these used 17 vCPU-minutes."]}}